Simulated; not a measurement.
{"formula": "CsNaMg2As2", "space_group": "P4mm", "property": "refractive index and optical absorption", "method": {"name": "r²SCAN+rVV10 by independent particles, moved to HSE06's gap, without excitons, local fields, phonons or spin–orbit coupling", "program": "dft", "known_error": "In our tests on 54 crystals with direct gaps over 1.2 eV, it missed the refractive index measured below the gap by 3% on average, while Abbe numbers were about a quarter too high, and absorption near the edge was often only half the measured."}, "notes": ["The onsets share the error of HSE06's gap. In our tests on 150 semiconductors to which it gave 1 to 4 eV, HSE06 missed the measured gap by 0.3 eV on average, and was up to about 1 eV too narrow in ionic ones.", "The remaining notes are on the crystal's structure and ground state.", "The gap in r²SCAN+rVV10 is typically 20 to 30% too narrow, by our tests."], "caution": "Some of these results are doubtful; see the notes after them.", "structure": {"cell": {"a": 4.464, "c": 8.596}, "sites": [["Cs", "1a", 0, 0, 0], ["Na", "1b", 0.5, 0.5, 0.3458], ["Mg", "2c", 0.5, 0, 0.6191], ["As", "1a", 0, 0, 0.4342], ["As", "1b", 0.5, 0.5, 0.7856]], "relaxed_in": "r²SCAN+rVV10", "starting_structure": "a calculated one from the Open Quantum Materials Database"}, "values": {"refractive_index_at_long_wavelengths": 2.6, "electronic_permittivity": 6.75, "refractive_index_at_589_nm": 3.04, "refractive_index_at_589_nm_by_polarisation": {"across c": 2.94, "along c": 3.23}, "birefringence_at_long_wavelengths": 0.009, "birefringence_at_589_nm": 0.291, "abbe_number": null, "onset_of_direct_absorption_at_1_per_μm_eV": 1.55, "onset_above_band_gap_eV": 0.12, "onset_of_direct_absorption_at_10_per_μm_eV": 2.43, "direct_absorption_at_589_nm_per_μm": 5.2, "efficiency_of_an_ideal_solar_cell_0.5_μm_thick_by_direct_absorption_percent": 27.6}, "ground_state": {"method": "r²SCAN+rVV10", "program": "dft", "energy_above_hull_meV_per_atom": 42, "magnetic_order": "none"}, "notes_on_the_results": {"notes": ["Every transition is moved up by 0.24 eV, which makes the least direct gap 1.50 eV, as in HSE06. The band gap in HSE06 is 1.42 eV, and without phonons nothing is absorbed between the two.", "The transition across r²SCAN+rVV10's least direct gap, at Γ, is allowed: its Kane energy 2|p|²/m is 4.32 eV, as a mean over polarisations (6.5 across c and 0.00 along c). That is summed over the 2 transitions within about 0.03 eV of the lowest.", "Some polarisation reaches 1 per μm at 1.53 eV, and at 2.03 eV all of them do, a spread of 0.50 eV. By axis, it is first reached at 1.53 eV across c and 2.03 eV along c.", "Up to 9 eV, the mean ε₂, smoothed by 0.1 eV, has peaks of 4.8 at 2.7 eV and 11 at 4.9 eV.", "Light of 589 nm lies above the direct gap, so the index there is the real part of a complex one, which we haven't tested and which can change fast with the wavelength. The mean index rises by 0.3502 from 656 to 486 nm, for an Abbe number of 5.8, which doesn't count, since the crystal absorbs at or near those wavelengths.", "Sunlight (AM1.5G) offers 31.9 mA/cm² above the band gap of 1.42 eV, of which a film 500 nm thick on a mirror, with no reflection at its front, absorbs 26.7 by direct transitions. With only the radiative loss of a perfect absorber with that gap, a film's efficiency would be 27.6%.", "Spin–orbit coupling, which is left out, narrows the band gap by 0.09 eV, and may move the onsets by as much."]}, "run_times": {"this_property": ["HSE06 single point with band energies (6 atoms, 108 k-points, bands at 2 k-points): 25 s on 16 vCPUs (Intel Xeon).", "r²SCAN+rVV10 single point with independent-particle optics (6 atoms, 100 k-points, 50-point k-mesh for the optics, 65 bands, k·p interpolation between the k-points): 35 s on 4 vCPUs (Intel Xeon).", "r²SCAN+rVV10 single point with independent-particle optics (6 atoms, 100 k-points, 1 k-point for the optics, 11 empty bands): 22 s on 4 vCPUs (Intel Xeon).", "Together these used 10 vCPU-minutes."]}}